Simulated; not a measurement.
{"formula": "Fr2CuMoCl6", "space_group": "Fm-3m", "property": "electric field gradients and quadrupole couplings", "method": {"name": "r²SCAN+U+rVV10 (U = 2.7 eV on Mo)", "program": "dft", "known_error": "In our tests on 74 crystals, none a known magnet or with a U, 83 quadrupole couplings lay typically 10% from the measured ones, but small ones can be far off, and in four salts with nearly degenerate d orbitals Fe's Mössbauer splittings were mostly 1.6 to 3 times too large."}, "notes": ["The gradients are for atoms at rest. Vzz is the tensor's principal value of largest size. A coupling is the size of eQVzz/h, for the isotope's tabulated quadrupole moment Q (Stone, IAEA, INDC(NDS)-0833, 2021).", "The gradients are those of the magnetic state, whose order, uneven filling of the orbitals or slight distortion can give a site a gradient or an asymmetry that the structure's symmetry forbids. Where it makes a site's atoms differ, the largest is given. An NQR line leaves out the hyperfine field of that order, which would split it.", "The values leave out spin–orbit coupling.", "The remaining notes are on the crystal's structure and ground state.", "Nearly all the compounds of Fr from which the hull is built are copies of like elements' compounds, so a missing competing phase is likelier than usual.", "r²SCAN binds monovalent Cu in halides too weakly against divalent Cu and the metal, by 0.3 to 0.5 eV for each Cu atom in our tests against measurement. So it makes the real CuCl, CuBr and CuI unstable, and halides with less Cu too stable.", "r²SCAN+U+rVV10 can choose the wrong magnetic order, or give one to a crystal that really has none."], "caution": "The crystal's structure or ground state is in some doubt; see the notes after the results.", "structure": {"cell": {"a": 10.128}, "sites": [["Fr", "8c", 0.25, 0.25, 0.25], ["Cu", "4a", 0, 0, 0], ["Mo", "4b", 0.5, 0.5, 0.5], ["Cl", "24e", 0.2526, 0, 0]], "relaxed_in": "r²SCAN+U+rVV10 (U = 2.7 eV on Mo)", "starting_structure": "a guess, made by putting other elements into another crystal's structure, with its cell estimated from like compounds, by learned potentials and a fit to DFT's volumes"}, "values": {"sites": {"Fr": {"Vzz_1e21_V_per_m2": 0.0}, "Cu": {"Vzz_1e21_V_per_m2": 0.13, "asymmetry": 0.0, "isotope": "63Cu", "quadrupole_coupling_size_MHz": 0.693, "highest_NQR_line_MHz": 0.346}, "Mo": {"Vzz_1e21_V_per_m2": 0.0}, "Cl": {"Vzz_1e21_V_per_m2": 14.8, "asymmetry": 0.0, "Vzz_axis": "along ⟨100⟩ (along its bonds to Cu and Mo)", "isotope": "35Cl", "quadrupole_coupling_size_MHz": 29.3, "highest_NQR_line_MHz": 14.7}}}, "ground_state": {"method": "r²SCAN+U+rVV10", "program": "dft", "energy_above_hull_meV_per_atom": 31, "magnetic_order": "antiferromagnetic"}, "notes_on_the_results": {"notes": ["Among the atoms of Cl, Vzz lies along 3 different directions.", "By Löwdin's projections, Cl's p orbital along the axis of Vzz holds 1.71 electrons, and the two across it 1.94 each on average. These counts move charge from anions to cations, so they compare only between sites with like neighbours, and to about 0.03 electron. In our tests such counts followed large changes of a gradient, but not always those of about 10%.", "The remaining notes are on the crystal's structure and ground state.", "The gap in r²SCAN+U+rVV10 may be too narrow, but a U on Mo or W can also open a gap in a crystal that is really a metal."]}, "run_times": {"this_property": ["r²SCAN+U+rVV10 single point with electric field gradients (20 atoms, 108 k-points, spin-polarised): 40 s on 16 vCPUs (Intel Xeon).", "r²SCAN+U+rVV10 single point (20 atoms, 108 k-points, spin-polarised): 35 s on 16 vCPUs (Intel Xeon).", "Together these used 20 vCPU-minutes."]}}